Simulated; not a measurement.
{"formula": "Rb2TbYO4", "space_group": "P-3m1", "property": "point defect", "of": {"defect": "interstitial H"}, "method": {"name": "HSE06 supercell at one k-point, with the atoms held where r²SCAN left them after a search in PBEsol, and corrected for its size", "program": "VASP 6.6.1, with our DFT code for the band gap and the permittivities, and pydefect 0.10.1 for the correction", "known_error": "Hydrogen's levels were 0.09 eV from measured ones on average in eight semiconductors, though in wide gaps it came out deep where a shallow state is also seen."}, "notes": ["Charges from +1 to −1 were calculated, in a supercell of 72 atoms whose images lie 10.5 Å apart. There, at one mean-value k-point, away from Γ, VASP relaxed twelve defect structures with PBEsol, and then, with r²SCAN, the best at each charge that the defect held. A relaxation stops, often at its first step in the second functional, once it is predicted to gain under 4 meV more in the first or 8 meV in the second, and that gain is counted. One that runs out of steps may have up to 50 meV left. The size correction (after Kumagai and Oba) uses a static permittivity of 9.9 to 15.9 by axis.", "Only its likeliest places were calculated, so a lower one may have been missed. Only the nearest neighbours are listed, so longer bonds may be left out.", "The remaining notes are on the crystal's structure and ground state.", "Tb is calculated as trivalent, with its 4f electrons held in the core, so their moment and levels are left out. Its PAW file is pslibrary's, regenerated with an added f projector that was set by agreement with VASP.", "Tb's filled 4f level can really lie above the anions' bands, and narrow the gap greatly.", "The gap in r²SCAN is usually too narrow, unless a real 4f level lies inside it."], "caution": "Some of these results are doubtful; see the notes after them.", "structure": {"cell": {"a": 3.489, "c": 13.017}, "sites": [["Rb", "2d", "1/3", "2/3", 0.2505], ["Tb", "1a", 0, 0, 0], ["Y", "1b", 0, 0, 0.5], ["O", "2d", "1/3", "2/3", 0.5877], ["O", "2d", "1/3", "2/3", 0.9112]], "relaxed_in": "r²SCAN", "starting_structure": "a calculated one from the Open Quantum Materials Database"}, "values": {"host_band_gap_eV": 5.31, "stable_charges": [1, -1], "transition_levels": [{"charges": "+1/-1", "above_valence_band_eV": 3.66, "below_conduction_band_eV": 1.65}]}, "ground_state": {"method": "r²SCAN", "program": "our DFT code", "energy_above_hull_meV_per_atom": 0, "magnetic_order_without_4f_moments": "none"}, "notes_on_the_results": {"notes": ["VASP then ran HSE06 on four of the defect's structures and on the perfect cell, with the atoms held. Those are the states that were stable in r²SCAN or might become so, and the hybrid hasn't tested any other charge. The valence-band top is the perfect cell's highest level, moved by r²SCAN's step from its k-point to the true top, and the gap of 5.3 eV is HSE06's by our DFT code. The 4f electrons of Tb are held in the core, so any band edge, level or trapping that they would bring is left out.", "As the Fermi level rises through the gap, the defect's charge goes from +1 to −1. (+1/−1) lies 3.66 eV above the valence-band top and 1.65 eV below the conduction-band bottom. It takes more than one electron at once (negative U), and there the charge 0 lies 1.16 eV higher.", "Counting from the valence-band top, the study from r²SCAN's energies, in the same gap, has (+1/−1) at 3.57 eV.", "At a charge of +1, it has 1 O at 0.96 Å. At a charge of −1, it has 1 Tb at 2.11 Å, 3 Rb at 2.32 Å and 3 O at 2.53 Å.", "HSE06 often makes so wide a gap too narrow, by a few tenths of an eV or, in the widest, by over 2 eV, so levels may lie further from one edge or both than is given, and one just inside the true gap may be missed."]}, "run_times": {"this_property": ["Our DFT code, r²SCAN single point (8 atoms, 98 k-points): 7 s on 4 vCPUs (Intel Xeon).", "Our DFT code, HSE06 single point with band energies (8 atoms, 54 k-points, bands at 2 k-points): 17 s on 16 vCPUs (AMD EPYC).", "Our DFT code, r²SCAN single point with band energies (8 atoms, 225 k-points, bands at 4 k-points): 11 s on 4 vCPUs (Intel Xeon).", "Our DFT code, r²SCAN DFPT Γ-point phonons, permittivity and Born charges with their ground state (8 atoms, 98 k-points, 128-point k-mesh for the field's response in a reduced basis, 576-point k-mesh for the sum of the electric susceptibility): 57 s on 16 vCPUs (AMD EPYC).", "pydefect, finite-size charge corrections, 20 runs: 2 to 3 s each on 4 vCPUs (AMD EPYC), summing to 47 s.", "Its runs, timed or not, include those on the perfect crystal, and the semilocal search for the defect's structures."]}}